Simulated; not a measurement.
{"formula": "AlTaO4", "space_group": "C2/m", "property": "point defect", "of": {"defect": "Al vacancy"}, "method": {"name": "HSE06 supercell at one k-point, with the atoms held where r²SCAN left them after a search in PBEsol, and corrected for its size", "program": "VASP 6.6.1, with our DFT code for the band gap and the permittivities, and pydefect 0.10.1 for the correction", "known_error": "This sort of defect wasn't checked systematically, but donors' levels deeper than 0.1 eV were 0.3 eV from measured ones on average, and anion vacancies' 0.5 eV; it binds localised holes less deeply than our study in r²SCAN, by up to 2 eV in the widest gaps."}, "notes": ["Charges from +3 to −3 were calculated, in a supercell of 96 atoms whose images lie 9.9 Å apart. There, at one mean-value k-point, away from Γ, VASP relaxed 66 defect structures with PBEsol, and then, with r²SCAN, the best at each charge that the defect held. A relaxation stops, often at its first step in the second functional, once it is predicted to gain under 4 meV more in the first or 8 meV in the second, and that gain is counted. One that runs out of steps may have up to 50 meV left. The size correction (after Kumagai and Oba) uses a static permittivity of 9.0 to 13.3 by axis.", "VASP then ran HSE06 on six of the defect's structures and on the perfect cell, with the atoms held. Those are the states that were stable in r²SCAN or might become so, and the hybrid hasn't tested any other charge. The valence-band top is the perfect cell's highest level, moved by r²SCAN's step from its k-point to the true top, and the gap of 5.7 eV is HSE06's by our DFT code. These values leave out spin–orbit coupling, which hardly changes the ground state's gap.", "Each charge's spin was chosen at a k-point that splits degenerate levels, and in PBEsol unless another came close there, so a higher one may be the true one. Only the nearest neighbours are listed, so longer bonds may be left out.", "In such a compound of Ta, HSE06's gap may be too wide as well as too narrow, and the levels' depths err with it.", "The remaining notes are on the crystal's structure and ground state.", "A real form can lie above another if it is made at high pressure or temperature. DFT can also misrank two forms, as r²SCAN puts rutile above anatase, and hcp Co above bcc.", "In a wide-gap oxide of Ti, V, Nb, Ta, Mo or W, the gap in r²SCAN is typically 0 to 15% below the measured edge of absorption, by our tests."], "caution": "Some of these results are doubtful; see the notes after them.", "structure": {"cell": {"a": 12.131, "b": 3.779, "c": 6.457, "beta": 107.69}, "sites": [["Al", "4i", 0.2009, 0, 0.3208], ["Ta", "4i", 0.1057, 0, 0.7334], ["O", "4i", 0.0576, 0, 0.3646], ["O", "4i", 0.1413, 0, 0.026], ["O", "4i", 0.2623, 0, 0.642], ["O", "4i", 0.3585, 0, 0.2974]], "relaxed_in": "r²SCAN", "starting_structure": "a measured one from the Crystallography Open Database"}, "values": {"host_band_gap_eV": 5.74, "stable_charges": [1, -1, -3], "further_charges_may_be_stable": true, "transition_levels": [{"charges": "+1/-1", "above_valence_band_eV": 1.67, "below_conduction_band_eV": 4.07}, {"charges": "-1/-3", "above_valence_band_eV": 2.22, "below_conduction_band_eV": 3.52}]}, "ground_state": {"method": "r²SCAN", "program": "our DFT code", "energy_above_hull_meV_per_atom": 7, "magnetic_order": "none"}, "notes_on_the_results": {"notes": ["As the Fermi level rises through the gap, the defect's charge goes from +1 to −1, then −3. (+1/−1) lies 1.67 eV above the valence-band top and 4.07 eV below the conduction-band bottom. It takes more than one electron at once, but there the charge 0 lies 0.08 eV higher, so near that a negative U isn't shown. (−1/−3) lies 2.22 eV above the valence-band top and 3.52 eV below the conduction-band bottom. It takes more than one electron at once (negative U), and there the charge −2 lies 0.13 eV higher.", "Counting from the valence-band top, the study from r²SCAN's energies, in the same gap, has (+1/−1) at 1.65 eV; (−1/−2) unsettled at 1.69 eV; (−2/−3) at 2.58 eV. That study's energy at a charge of −2 isn't plain r²SCAN's, whose self-interaction tends to spread a carrier. The trapped hole's energy is taken from its orbital, as calculated in the same structure without that carrier.", "At a charge of −3, its 6 nearest O (at first 1.82 to 1.98 Å away) move by 0.1 to 0.4 Å outwards. At a charge of −1, its 6 nearest O (at first 1.82 to 1.98 Å away) move by up to 0.3 Å outwards and 0.1 Å inwards, and two O have formed a bond of 1.41 Å. At a charge of +1, with two unpaired electrons and 88% of the atoms' spin on two O, one O atom nearby moves 1.8 Å, and then has 1 O at 1.24 Å.", "At a charge of +1, HSE06 leaves a force of 2.0 eV/Å, net of any in the perfect cell, on an atom, so that state might gain up to some tenths of an eV by relaxing. With self-interaction taken out, the study in r²SCAN traps a hole 2.58 eV from the valence-band top, at a charge of −2. Methods can differ by half an eV or more on such a carrier, even on one structure.", "At a charge of −1 at least one starting structure didn't settle, or rearranged the whole cell, and is left out. At a charge of −1 or above, the vacancy's holes can bond the anions around it in many ways. So further starting structures brought those anions together, or moved one towards the empty site. The most promising new structures, if any, were also relaxed in r²SCAN, and count where it finds them clearly lower. A still lower one isn't ruled out.", "The study in r²SCAN has these doubts, which the hybrid hasn't tested. With the Fermi level at the valence-band top, Ta on Al's site and a distant vacancy of Ta together cost 3.4 eV less, so there this vacancy may turn into such a pair.", "The remaining notes are on the crystal's structure and ground state.", "The crystal lies 7 meV per atom above another structure of this formula, a measured one (COD 9004254) in space group Pbcn."]}, "run_times": {"this_property": ["Our DFT code, r²SCAN single point (12 atoms, 72 k-points): 5 s on 4 vCPUs (Intel Xeon Platinum 8375C).", "Our DFT code, HSE06 single point with band energies (12 atoms, 36 k-points, bands at 7 k-points): 35 s on 16 vCPUs (AMD EPYC).", "Our DFT code, r²SCAN single point with band energies (12 atoms, 128 k-points, bands at 4 k-points): 8 s on 4 vCPUs (AMD EPYC).", "Our DFT code, r²SCAN DFPT Γ-point phonons, permittivity and Born charges with their ground state (12 atoms, 72 k-points, further k-points of its own for the field's response): 15 s on 16 vCPUs (AMD EPYC).", "pydefect, finite-size charge corrections, 86 runs: 2 to 8 s each on 4 vCPUs, summing to 4.5 min.", "Its runs, timed or not, include those on the perfect crystal, and the semilocal search for the defect's structures."]}}